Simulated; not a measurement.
{"property": "migration barrier of a dopant or an impurity", "host": "LaAlO3", "host_structure": "rhombohedral", "guest": "Pd", "defect": "interstitial Pd", "charge": 0, "unpaired_electrons": 0, "choice_of_charge": "A rough first look in r²SCAN tried the charges +2, +1 and 0. This one was taken as the lowest of those over part of the gap. It needn't be the stable one at a given Fermi level.", "definition": "The highest point of the lowest path that was found on which the guest can travel without end in at least one direction, counted from the defect's lowest form (a form is a relaxed local minimum), at a fixed charge and spin. As for diffusion in equilibrium, the path needn't pass through that form, though a guest that starts there has to get out of it first. The guest may take a host atom's site while that atom stays beside it (within 3.3 Å for the lowest form, unless the path has a lower one, and about 4.7 Å on the way, or 0.3 Å more in the larger cell). It leaves out the energy to form the defect, and any trapping at others.", "method": "Plane-wave PAW DFT in our DFT code, on the host's r²SCAN lattice, with the supercell fixed and all atoms free. Forms were relaxed from many starts and joined by climbing-image elastic bands, in r²SCAN at 420 eV, in 80 sites with one mean-value k-point. The search then went on from its low forms and hops in 270 sites with the Γ point. In all it took 59 relaxations and 46 bands in r²SCAN. r²SCAN's barrier is from single points on the deciding structures, at 520 eV with one mean-value k-point. HSE06's adds to each of those the change from r²SCAN to HSE06 in the 80-site cell, where both relaxed the forms and the bands. HSE06 had no search of its own. The barrier has no spin polarisation. Single points at 420 eV, with the searches' k-points, then tested the lowest form and the highest saddle against r²SCAN's triplet and, if that lay under 2.5 eV above, against a start with opposite spins. Warnings about magnetism can come from those. There is no zero-point, thermal, spin–orbit or added dispersion term.", "known_errors": "Against measured barriers of interstitials, r²SCAN missed 13 in covalent semiconductors, mostly silicon, by 0.11 eV on average (at worst 0.75 too low); 5 of H, Li and He in TiO₂, SnO₂ and In₂O₃ by 0.42 eV on average (at worst 1.15 too low); and 10 loosely measured ones, most in nitrides, by 0.43 eV on average (at worst 1.15 too low). HSE06 did about as well. None was of a halogen or in HfO₂, ZrO₂ or Al₂O₃, and a measured barrier can include trapping or be along a harder direction. The search can miss a lower form or path. A second one, with other random starts and twice the effort, moved 3 of 97 barriers by over 0.1 eV. VASP, on the same structures, came within 0.02 eV of 18 r²SCAN barriers of closed-shell defects in hosts with a gap, on average, and 0.11 at worst.", "migration_barrier_eV": {"r2SCAN": 0.78, "HSE06": 0.71}, "r2SCAN_barrier_is_for_travel": "in all three dimensions, to within about 0.05 eV", "directions": {"about": "These are r²SCAN's as relaxed, and those by extent count from form A. Directions and planes are in the conventional cell, and stand for their equivalents, which together may span more dimensions than one path does. All but the lowest had a lighter search, and so are upper bounds.", "r2SCAN_barriers_by_extent_of_travel_eV": {"within the (0 0 1) plane": 0.76, "in all three dimensions": 0.78}}, "path": {"about": "Structures and energies here are r²SCAN's as relaxed, before the final single points, and energies count from form A. A letter stands for all of a form's copies by symmetry, and a hop may be taken either way. Up to five of the lowest forms are listed, with those on the path. Other atoms than those named may lie well off their sites.", "forms": {"A": {"r2SCAN_energy_eV": 0.0, "is": "Pd between the sites. Nearest to the guest are 2 O at 2.05 to 2.09 Å, 1 Al at 2.31 Å, 1 O at 2.42 Å and 2 La at 2.42 to 2.49 Å."}, "B": {"r2SCAN_energy_eV": 0.01, "is": "Pd between the sites. Nearest to the guest are 2 O at 2.04 to 2.08 Å, 1 Al at 2.29 Å, 1 O at 2.41 Å and 2 La at 2.44 to 2.48 Å."}, "C": {"r2SCAN_energy_eV": 0.03, "is": "Pd between the sites. Nearest to the guest are 4 O at 2.12 to 2.35 Å and 2 La at 2.43 Å."}}, "hops": [{"hop": 1, "between": ["C", "A"], "largest_moves": "Pd by 0.7 Å", "r2SCAN_energies_along_it_eV": [0.03, 0.03, 0.02, 0.02, 0.0]}, {"hop": 2, "between": ["C", "B"], "largest_moves": "Pd by 0.7 Å", "r2SCAN_energies_along_it_eV": [0.03, 0.03, 0.02, 0.02, 0.01]}, {"hop": 3, "between": ["B", "B"], "largest_moves": "Pd by 1.9 Å", "r2SCAN_energies_along_it_eV": [0.01, 0.1, 0.56, 0.76, 0.7, 0.3, 0.08, 0.01], "is_the_highest": true}], "a_sequence_of_hops_that_repeats": [1, 2, 3, 2, 2, 3, 2, 1], "at_the_highest_saddle": "Nearest to the guest are 3 O at 2.09 to 2.10 Å, 1 Al at 2.19 Å and 1 La at 2.25 Å."}, "r2SCAN_as_relaxed_by_sites_in_the_supercell_eV": {"80": 0.87, "270": 0.77, "80, for the larger cell's form and saddle": 0.99}, "structures": {"about": "The cells are the host's r²SCAN ones. The atoms are those within 4.5 Å of the guest, in Å from it, as r²SCAN relaxed them. The saddle needn't lie beside the lowest form.", "space_group": "R-3c (167)", "conventional_cell_ang": [[5.368, 0.0, 0.0], [-2.684, 4.649, 0.0], [0.0, 0.0, 13.11]], "supercell_ang": [[-8.052, -4.649, 13.11], [-8.052, 4.649, -13.11], [0.0, -9.297, -13.11]], "lowest_form": ["Pd 0.00 0.00 0.00", "O 0.94 -1.04 1.50", "O 0.89 1.11 -1.53", "Al 2.30 0.21 -0.10", "O -2.06 -0.55 1.15", "La -0.85 -1.75 -1.44", "La -0.80 2.01 1.23", "O -2.09 1.08 -1.15", "O 1.89 1.69 1.02", "Al -0.71 -1.47 2.23", "O 2.25 -1.35 -1.16", "Al -0.69 1.73 -2.29", "O -0.87 -2.99 1.06", "O -0.56 0.16 3.27", "Al -3.33 0.16 -0.06", "O -0.87 0.13 -3.35", "O -0.55 3.29 -1.16", "O 3.51 -0.46 1.05", "O -3.25 -1.42 -1.19", "La 2.02 -3.00 1.05", "O 3.47 1.09 -1.08", "La 2.00 0.17 3.24", "O 0.65 -3.64 -1.11", "La 2.01 0.17 -3.39", "O 0.70 -2.08 -3.34", "La 2.00 3.27 -1.16", "O -3.51 1.74 1.06", "O 0.44 -2.43 3.42", "Al 2.03 -2.94 -2.25", "O 0.62 2.61 3.28", "O 0.65 4.14 1.10", "O 0.57 2.46 -3.55", "Al 2.02 3.25 2.12", "O -2.13 -2.05 3.28"], "highest_saddle": ["Pd 0.00 0.00 0.00", "O 1.51 1.23 0.75", "O 0.27 -1.93 0.76", "O -1.83 0.69 0.76", "Al -0.03 -0.01 2.19", "La -0.02 -0.01 -2.25", "O 2.54 0.01 -1.71", "O -1.31 2.19 -1.71", "O -1.28 -2.23 -1.71", "La 2.67 -1.56 0.51", "La -0.02 3.10 0.51", "La -2.71 -1.56 0.51", "Al 2.72 1.59 -0.60", "Al -2.76 1.56 -0.60", "Al -0.01 -3.17 -0.60", "O 1.46 -0.59 2.85", "O -0.25 1.56 2.85", "O -1.27 -1.00 2.86", "O 1.40 2.44 -1.71", "O 1.39 -2.46 -1.70", "O -2.85 -0.01 -1.71", "O 3.99 0.64 0.47", "O -2.59 3.14 0.48", "O -1.46 -3.81 0.47", "Al 2.69 -1.57 -2.77", "Al -0.02 3.12 -2.78", "La 2.74 1.59 2.74", "Al -2.73 -1.58 -2.77", "La -0.02 -3.20 2.74", "La -2.78 1.59 2.74", "O 0.15 1.58 -4.00", "O 1.27 -0.95 -4.00", "O -1.48 -0.66 -4.01", "O 2.95 3.21 0.41", "O 1.28 -4.18 0.41", "O -4.29 0.95 0.41"]}, "warnings_in_any_run_including_those_set_aside": {"cutoff_below_recommended": "The cutoff of 420 eV is below the recommended 500 eV.", "changed_orbitals": "An atom's p, d or f electrons moved to other orbitals or atoms between two SCF runs.", "neb_end_point": "The last end point has a residual force of 0.508 eV/Å, so the barrier from this end point is underestimated.", "barrier_in_doubt": "The path is highest at an end point, so it has no barrier, to the accuracy of force_tolerance.", "lost_moment": "An atom or the cell lost its initial magnetic moment."}, "run_times": ["a first look at one charge, with several r²SCAN relaxations side by side, in our DFT code (81 atoms): 260 s on 16 vCPUs (AMD EPYC).", "a stretch of the search, which is many r²SCAN relaxations and elastic bands, in our DFT code, 4 runs (81 to 271 atoms): 696 to 6,678 s each on 16 vCPUs (AMD EPYC).", "r²SCAN single point, in our DFT code, 2 runs (81 atoms): 19 to 22 s each on 16 vCPUs (AMD EPYC).", "r²SCAN single point, at the higher cutoff and on the finer mesh, in our DFT code, 4 runs (271 atoms): 93 to 104 s each on 16 vCPUs (AMD EPYC).", "relaxations in r²SCAN and then in HSE06, in our DFT code, 2 runs (81 atoms): 80 to 84 s each on 16 vCPUs (AMD EPYC).", "elastic bands in r²SCAN and then in HSE06, with their ends' relaxations, in our DFT code, 2 runs (81 atoms): 778 to 915 s each on 16 vCPUs (AMD EPYC).", "HSE06 single point, in our DFT code (81 atoms): 42 s on 16 vCPUs (AMD EPYC).", "r²SCAN single points that test a closed shell against spin-polarised states, in our DFT code (271 atoms): 287 s on 16 vCPUs (AMD EPYC).", "r²SCAN and HSE06 single points that test a closed shell against spin-polarised states, in our DFT code, 2 runs (81 atoms): 158 to 201 s each on 16 vCPUs (AMD EPYC)."]}